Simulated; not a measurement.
{"formula": "Ti8O13", "space_group": "R-3", "property": "relaxed structure and formation energy", "method": {"name": "r²SCAN+U (U = 1.4 eV on Ti)", "program": "dft", "known_error": "On oxides and halides with a U in our tests, it missed measured formation enthalpies by 0.03 eV per atom and volumes by 1% on average. Its competing phases and elements may have used any of our builds. Put on one zero, their energies agreed within 0.13 meV per atom in nine of ten, but about one magnetic run in fifty ended in another state."}, "notes": ["A learned potential took the relaxation's first steps, and DFT finished it. No distortion of lower symmetry was looked for, except any that an order of spins or orbitals brings, so the crystal may be unstable against one.", "The hull is built from a list of measured and predicted phases of these elements, in the same method. Most of those were relaxed by a learned potential and then loosely by DFT, which in a few left the potential's cell as it was.", "The energies of the metals with a U, and of O₂, F₂ and Cl₂, each have a shift that is fitted to measured formation enthalpies.", "A label such as Ti1 counts that element's sites, in the structure's order.", "The formation energy is relative to Ti's fitted energy and O₂'s fitted energy.", "Our list of phases has no other structure of this formula, so none was compared.", "Its gap is called direct or indirect in the zone of the magnetic cell, which is twice as large as the crystal's primitive cell and folds its bands.", "In our tests on six oxides and oxyhalides of Ti or V with one d electron, the gap in r²SCAN with a U was 0.1 to 0.7 eV too narrow in three, but about 0.8 too wide in the three whose measured gaps are only 0.1 to 0.2 eV.", "r²SCAN+U can choose the wrong magnetic order, or give one to a crystal that really has none.", "A U can give moments to a compound with one d electron that really has none, as it does the metal SrVO₃, and VO₂, whose ions really pair."], "caution": "Some of these results are doubtful; see the notes after them.", "values": {"formation_energy_eV_per_atom": -3.167, "energy_above_hull_meV_per_atom": 36, "band_gap_eV": 1.05, "gap_is_direct": true, "least_direct_gap_eV": 1.05, "density_g_per_cm3": 3.88, "volume_Å3_per_atom": 12.05, "magnetic_order": "antiferromagnetic", "kind_of_order_is_decided_in_this_method": true, "net_moment_μB_per_formula_unit": 0.0, "dimensions_of_bonding": 3, "is_polar": false, "nearest_neighbours_Å": {"Ti–O": 1.89}, "neighbours": {"Ti1": "6 O (3 at 1.89 and 3 at 2.09 Å) [TiO₆ octahedron, uneven bonds, angles 78 to 100°]", "Ti2": "6 O at 1.93 to 2.21 Å [TiO₆ octahedron, uneven bonds, angles 78 to 108°]", "O1": "6 Ti at 2.21 Å", "O2": "4 Ti at 2.00 to 2.12 Å", "O3": "3 Ti (1 at 1.89, 1 at 1.93 and 1 at 2.08 Å)"}, "shortest_distances_of_other_pairs_Å": {"Ti–Ti": 3.01}, "lowest_mixture_of_other_formulas": [{"formula": "Ti3O5", "space_group": "Cmc2_1", "share_of_atoms": 0.762, "formation_energy_eV_per_atom": -3.22, "structure_is_from": "our own calculations"}, {"formula": "Ti2O3", "space_group": "Immm", "share_of_atoms": 0.238, "formation_energy_eV_per_atom": -3.146, "structure_is_from": "OQMD"}], "energy_above_that_mixture_meV_per_atom": 36}, "structure": {"cell": {"a": 7.906, "c": 14.03}, "sites": [["Ti", "6c", 0, 0, 0.2709], ["Ti", "18f", 0.0141, 0.2433, 0.9159], ["O", "3a", 0, 0, 0], ["O", "18f", 0.0177, 0.2007, 0.1684], ["O", "18f", 0.0821, 0.2398, 0.6659]], "relaxed_in": "r²SCAN+U (U = 1.4 eV on Ti)", "before_relaxation": {"source": "a calculated one from the Materials Project", "space_group": "R-3", "cell": {"a": 7.741, "c": 13.996}, "sites": [["Ti", "6c", 0, 0, 0.2766], ["Ti", "18f", 0.0247, 0.2317, 0.9172], ["O", "3a", 0, 0, 0], ["O", "18f", 0.0288, 0.2126, 0.1731], ["O", "18f", 0.0789, 0.2435, 0.6637]]}}, "notes_on_the_results": {"notes": ["Through its 6 O, Ti1 shares edges with 6 Ti, and corners with 3 Ti (Ti–O–Ti 162°). Through its 6 O, Ti2 shares edges with 7 Ti, and corners with 4 Ti (Ti–O–Ti 150 to 180°).", "The Ti₃O₅ in the mixture lies 24 meV per atom below a measured form, which is in space group C2/m (COD 2310725).", "Occupations of the d shells' natural orbitals, out of 1 for each spin, with U = 1.4 eV on Ti: Ti1, majority 0.28 × 2, 0.19 × 3 and minority 0.28 × 2, 0.17 × 2, 0.16; Ti2, majority 0.91, 0.25, 0.20, 0.13, 0.12 and minority 0.22, 0.20, 0.11 × 2, 0.08.", "The electrons with a U may settle in several states, and this is the lowest that a search found in this cell."]}, "run_times": {"relaxation_and_ground_state": ["The learned potential PET-MAD, first guess at the structure, which DFT may not use (21 atoms): 13 s on 4 vCPUs (AMD EPYC).", "r²SCAN+U single point, 9 runs: from 7 s (21 atoms, 50 k-points, light settings) to 51 s (21 atoms, 50 k-points, spin-polarised, light settings) on 4 vCPUs, summing to 3.1 min.", "r²SCAN+U single point, 12 runs (spin-polarised): from 5 s (42 atoms, 16 k-points, light settings) to 26 s (21 atoms, 50 k-points, light settings) on 16 vCPUs, summing to 2.6 min.", "r²SCAN+U single point (42 atoms, 25 k-points, spin-polarised, light settings): 4 s on one H100 GPU.", "r²SCAN+U search for the lowest filling of the orbitals, 2 runs (spin-polarised, light settings): 32 s (42 atoms, 2×2×2 k-mesh) and 18 min (21 atoms, 3×3×3 k-mesh) on 4 vCPUs (Intel Xeon).", "r²SCAN+U relaxation (21 atoms, 80 k-points, spin-polarised, 8 steps): 5 s on one H100 GPU.", "r²SCAN+U single point with band energies (42 atoms, 81 k-points, bands at 26 k-points, spin-polarised): 4 s on one H100 GPU.", "r²SCAN+U single point with band energies (42 atoms, 81 k-points, bands at 28 k-points, spin-polarised): 23 s on 16 vCPUs (AMD EPYC).", "Together these used 2.2 vCPU-hours and 12 s of an H100."]}}